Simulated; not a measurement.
{"formula": "Mg3Se2S", "space_group": "Immm", "property": "phonon spectrum", "method": {"name": "harmonic phonons by finite displacements in r²SCAN", "program": "The DFT code for the forces and phonopy 4.13 for the interpolation, with our own scripts for the force constants and sums", "known_error": "In our tests of r²SCAN on insulators without moments, the highest optical frequency at Γ, without any longitudinal shift, was typically 1.3% from the measured one (91 crystals) and the entropy at 298 K 1.2% (62), with nine in ten within about 6 and 4%, but one soft polar mode was 30% too low."}, "notes": ["The force constants are from frozen waves at 12 distinct wavevectors, on a superlattice that is at least 13 Å across.", "The LO–TO splitting is from Born charges and ε∞ found by perturbation theory with r²SCAN.", "The optical frequencies at Γ are without the shift of the longitudinal modes.", "The sums over the modes are given whether or not the crystal survives to each temperature, and leave out anharmonicity and thermal expansion.", "An instability between the calculated wavevectors could be missed, as could a weak one to a uniform strain.", "The Debye temperature is that of a Debye spectrum with the same mean frequency, and can lie far from the usual one, which rests on the sound waves.", "The dispersion's lines are in the reciprocal axes of the conventional cell, and run from Γ up to the wave that doubles the primitive cell. A point with * is interpolated, which is least sure for the lowest branches, and can make a real mode imaginary. At ζ = 0 the longitudinal modes have their shift for that direction.", "Wavevectors q are in the reciprocal axes of the conventional cell.", "The remaining notes are on the crystal's structure and ground state.", "The gap in r²SCAN is typically 20 to 30% too narrow, by our tests."], "values": {"has_imaginary_modes": false, "highest_frequency_cm-1": 355, "optical_frequencies_at_gamma_cm-1": [113, 129, 137, 138, 167, 173, 178, 205, 209, 215, 228, 235, 244, 250, 260], "highest_longitudinal_frequency_at_gamma_cm-1": 355, "frequencies_at_zone_boundary_cm-1": {"q = (0, 1/2, 1/2)": [87, 99, 99, 114, 127, 130, 152, 166, 172, 176, 206, 208, 212, 217, 243, 285, 311, 345], "q = (0, 0, 1)": [87, 88, 90, 98, 100, 113, 138, 140, 161, 170, 203, 214, 221, 222, 228, 241, 305, 346], "q = (1/2, 0, 1/2)": [95, 99, 111, 118, 127, 129, 150, 171, 182, 190, 200, 225, 226, 228, 238, 250, 253, 286], "q = (1/2, 1/2, 0)": [112, 118, 122, 128, 146, 152, 166, 171, 182, 183, 212, 217, 228, 236, 250, 251, 263, 345]}, "dispersion_cm-1": {"(ζ, 0, 0)": {"ζ = 0": [0, 0, 0, 113, 129, 137, 147, 167, 173, 178, 205, 211, 228, 235, 244, 250, 260, 349], "ζ = 1/4*": [72, 72, 116, 116, 131, 133, 139, 157, 177, 188, 205, 226, 229, 233, 233, 237, 248, 344], "ζ = 1/2": [99, 106, 107, 115, 120, 128, 155, 174, 183, 188, 200, 225, 226, 228, 231, 241, 256, 299], "ζ = 3/4*": [91, 91, 96, 102, 122, 136, 154, 166, 185, 193, 203, 219, 223, 224, 231, 242, 266, 275], "ζ = 1": [87, 88, 90, 98, 100, 113, 138, 140, 161, 170, 203, 214, 221, 222, 228, 241, 305, 346]}, "(0, ζ, 0)": {"ζ = 0": [0, 0, 0, 113, 129, 139, 154, 167, 173, 178, 209, 215, 222, 235, 244, 250, 260, 345], "ζ = 1/4*": [51, 51, 89, 111, 137, 140, 147, 157, 172, 175, 209, 213, 216, 220, 252, 282, 292, 329], "ζ = 1/2": [82, 84, 103, 117, 126, 130, 159, 166, 175, 179, 205, 209, 211, 218, 243, 270, 331, 334], "ζ = 3/4*": [89, 93, 94, 102, 105, 119, 151, 159, 172, 175, 210, 213, 213, 220, 229, 233, 325, 348], "ζ = 1": [87, 88, 90, 98, 100, 113, 138, 140, 161, 170, 203, 214, 221, 222, 228, 241, 305, 346]}, "(0, 0, ζ)": {"ζ = 0": [0, 0, 0, 113, 129, 137, 139, 167, 173, 205, 209, 211, 215, 228, 235, 250, 260, 355], "ζ = 1/4*": [25, 27, 44, 110, 127, 136, 137, 158, 173, 204, 205, 211, 215, 227, 236, 248, 269, 354], "ζ = 1/2": [50, 52, 83, 104, 120, 129, 136, 138, 171, 190, 204, 214, 217, 224, 239, 241, 286, 352], "ζ = 3/4*": [71, 75, 97, 105, 110, 119, 124, 138, 170, 174, 203, 214, 220, 222, 232, 240, 300, 348], "ζ = 1": [87, 88, 90, 98, 100, 113, 138, 140, 161, 170, 203, 214, 221, 222, 228, 241, 305, 346]}}, "density_of_states": {"bin_width_cm-1": 20, "percent_of_modes": [0, 0, 1, 2, 5, 12, 11, 9, 9, 7, 13, 13, 7, 3, 2, 2, 2, 1]}, "mean_frequency_cm-1": 185, "mean_frequency_by_element_cm-1": {"Mg": 207, "Se": 138, "S": 212}, "debye_temperature_of_the_mean_frequency_K": 355, "widest_gap_cm-1": 0, "zero_point_energy_meV_per_atom": 34.4, "vibrational_free_energy_meV_per_atom": {"50 K": 34, "100 K": 31, "200 K": 15, "298 K": -11, "600 K": -135, "1000 K": -359}, "vibrational_entropy_J_per_K_mol_atoms": {"50 K": 2.0, "100 K": 8.8, "200 K": 21.5, "298 K": 30.4, "600 K": 47.2, "1000 K": 59.8}, "isochoric_heat_capacity_J_per_K_mol_atoms": {"50 K": 5.3, "100 K": 14.5, "200 K": 21.3, "298 K": 23.2, "600 K": 24.5, "1000 K": 24.8}, "isochoric_specific_heat_at_298_K_J_per_g_K": 0.529, "mean_on_site_force_constant_N_per_m": {"Mg": 67, "Se": 99, "S": 90}, "rms_displacement_along_one_axis_at_298_K_Å": {"Mg": 0.103, "Se": 0.084, "S": 0.087}, "rms_displacement_along_one_axis_at_0_K_Å": {"Mg": 0.061, "Se": 0.042, "S": 0.052}, "rms_displacement_by_axis_at_298_K_Å": {"Mg": {"a": 0.103, "b": 0.105, "c": 0.102}, "Se": {"a": 0.085, "b": 0.082, "c": 0.085}, "S": {"a": 0.085, "b": 0.091, "c": 0.085}}}, "structure": {"cell": {"a": 3.803, "b": 5.39, "c": 11.43}, "sites": [["Mg", "2a", 0, 0, 0], ["Mg", "4i", 0, 0, 0.3417], ["Se", "4j", 0.5, 0, 0.1672], ["S", "2d", 0.5, 0, 0.5]], "relaxed_in": "r²SCAN", "starting_structure": "a calculated one from the Alexandria database"}, "ground_state": {"method": "r²SCAN", "program": "dft", "energy_above_hull_meV_per_atom": 18, "magnetic_order": "none"}, "notes_on_the_results": {"notes": ["The zone's boundary is listed only where a wave doubles the cell. The softest mode there has 83% of its kinetic energy on Se and 17% on Mg, and moves the atoms mostly along a.", "The spectrum has no gap wider than 6 cm⁻¹."]}, "run_times": {"this_property": ["r²SCAN single point, 32 runs: from 9 s (6 atoms, 128 k-points) to 40 s (12 atoms, 64 k-points) on 4 vCPUs (AMD EPYC), summing to 14 min.", "r²SCAN single point, 32 runs (24 atoms, 32 k-points): 13 to 35 s each on 16 vCPUs, summing to 9.2 min.", "r²SCAN DFPT permittivity and Born charges with their ground state (6 atoms, 128 k-points, further k-points of its own for the field's response): 57 s on 4 vCPUs (AMD EPYC).", "phonopy, phonon spectrum and thermal properties from given force constants (6 atoms): 4 s on 4 vCPUs (Intel Xeon).", "phonopy, phonon density of states from given force constants (6 atoms): 3 s on 4 vCPUs (Intel Xeon).", "phonopy, phonon dispersion from given force constants (6 atoms): 2 s on 4 vCPUs (Intel Xeon).", "Together these used 3.4 vCPU-hours."]}}